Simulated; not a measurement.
{"formula": "SrYAuSi3", "space_group": "Fmmm", "property": "plasma frequency and Fermi velocity", "method": {"name": "r²SCAN", "program": "The DFT code and BoltzTraP2 26.3.1", "known_error": "In our tests on 28 metals, its plasma frequencies missed the measured ones by 13% in the median and were mostly too high, most of all in the magnets Fe and FeSn, at 1.7 and 2.6 times the measured."}, "notes": ["BoltzTraP2 interpolated the bands from 381 irreducible k-points. The sums over the Fermi surface are at 300 K, without spin–orbit coupling. The plasma frequency is Drude's, unscreened. All electrons are taken to have one mean free path λ, which isn't calculated. Correlations that make electrons heavier are left out."], "structure": {"cell": {"a": 8.25, "b": 8.677, "c": 14.389}, "sites": [["Sr", "8f", 0.25, 0.25, 0.25], ["Y", "8h", 0, 0.2409, 0], ["Au", "8i", 0, 0, 0.3355], ["Si", "8i", 0, 0, 0.1609], ["Si", "16n", 0.2468, 0, 0.08]], "relaxed_in": "r²SCAN", "starting_structure": "a calculated one from the Open Quantum Materials Database"}, "values": {"plasma_frequency_eV": 3.22, "rms_fermi_velocity_1e5_m_per_s": 4.56, "resistivity_times_mean_free_path_1e-16_ohm_m2": 23.0, "lowest_plasma_frequency_eV": 2.78, "highest_plasma_frequency_eV": 3.78, "resistivity_times_mean_free_path_along_best_axis_1e-16_ohm_m2": 16.7, "resistivity_times_mean_free_path_along_worst_axis_1e-16_ohm_m2": 31.1}, "ground_state": {"method": "r²SCAN", "program": "dft", "energy_above_hull_meV_per_atom": 34, "magnetic_order": "none"}, "notes_on_the_results": {"notes": ["The plasma frequency is 3.78 eV along a, 3.00 along c and 2.78 along b, with a root mean square of 3.22. On their own k-mesh, these sums have 0.41 states per eV and atom at the Fermi level.", "The resistivity times λ is 16.7 × 10⁻¹⁶ Ω m² along a, 26.1 along c and 31.1 along b, with a harmonic mean of 23.0."]}, "run_times": {"this_property": ["r²SCAN single point with band energies, 5 runs (12 atoms, 192 k-points): from 9 s (bands at 62 k-points) to 25 s (bands at 381 k-points) on 16 vCPUs (AMD EPYC), summing to 94 s.", "BoltzTraP2, band interpolation and Boltzmann transport, 3 runs (12 atoms, 4 bands): from 3 s (62 irreducible k-points) to 3 s (381 irreducible k-points) on 4 vCPUs (AMD EPYC), summing to 9 s.", "Together these used 26 vCPU-minutes."]}}